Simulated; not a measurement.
{"formula": "BaVO3Cl", "space_group": "Pnma", "property": "Seebeck coefficient against doping and temperature", "of": {"carriers": "electrons"}, "method": {"name": "Boltzmann equation at a constant relaxation time, on r²SCAN's bands with spin–orbit coupling", "program": "The DFT code and BoltzTraP2 26.3.1", "known_error": "In our only tests with gaps over 1 eV in r²SCAN, on three oxides and TiCoSb, whose gaps reach 2.2 eV, it fell short of all 14 measured coefficients, typically by a third. Our checks add no k-points between the lines that a note describes, so a value can occasionally be off by several times what they show, above all where many bands cross near an edge, as in a supercell."}, "notes": ["Each mass is that of one parabolic band with as many electrons and the same conductivity or Seebeck coefficient.", "The values without an axis are for grains of all orientations side by side.", "While one sign of carrier conducts, the coefficient depends on how the relaxation time changes with energy, and not on its length. The second set of values has scattering in proportion to the density of states, which in doped crystals missed measurements by more, nearly always falling short, and sometimes had the wrong sign.", "The highest power factor is sought among the dopings of 10¹⁷ to 10²¹ per cm³ that give the coefficient the carriers' own sign, and leave the Fermi level within 0.5 eV of the gap.", "Doping only moves the Fermi level in the static crystal's bands, which is crude at 10²¹ per cm³. Phonon drag and polarons are left out, and whether the crystal can be so doped or so heated isn't calculated.", "The remaining notes are on the crystal's structure and ground state.", "In our tests on thirteen oxides of pentavalent V, the gap in r²SCAN was from 13% narrower than the measured one to 30% wider, and more often wider."], "structure": {"cell": {"a": 10.516, "b": 5.271, "c": 7.387}, "sites": [["Ba", "4c", 0.1958, 0.25, 0.0972], ["V", "4c", 0.0428, 0.25, 0.5485], ["O", "4c", 0.143, 0.25, 0.7142], ["O", "8d", 0.0932, 0.5073, 0.4058], ["Cl", "4c", 0.3956, 0.25, 0.4251]], "relaxed_in": "r²SCAN", "starting_structure": "a calculated one from the Materials Project"}, "values": {"net_doping_per_cm3": [1e+18, 1e+19, 1e+20, 1e+21], "seebeck_coefficient_microvolt_per_K": {"300 K": [-652, -454, -260, -91], "600 K": [-727, -529, -331, -136], "900 K": [-760, -562, -363, -164]}, "seebeck_coefficient_with_scattering_by_density_of_states_microvolt_per_K": {"300 K": [-587, -389, -196, -34], "600 K": [-676, -477, -280, -91], "900 K": [-722, -524, -326, -129]}, "seebeck_coefficient_by_axis_microvolt_per_K": {"a": {"300 K": [-633, -435, -239, null], "600 K": [null, null, null, null], "900 K": [null, null, null, null]}, "b": {"300 K": [-664, -466, -273, -106], "600 K": [-740, -542, -344, -149], "900 K": [-770, -572, -373, -173]}, "c": {"300 K": [-618, -420, -223, -29], "600 K": [-680, -481, -282, -79], "900 K": [-717, -518, -319, -116]}}, "conductivity_over_relaxation_time_1e18_per_ohm_m_s": {"300 K": [0.0075, 0.074, 0.72, 5.2], "600 K": [0.0044, 0.044, 0.43, 3.4], "900 K": [0.0028, 0.028, 0.27, 2.3]}, "conductivity_over_relaxation_time_by_axis_1e18_per_ohm_m_s": {"a": {"300 K": [0.0045, 0.044, 0.42, null], "600 K": [null, null, null, null], "900 K": [null, null, null, null]}, "b": {"300 K": [0.015, 0.15, 1.5, 12], "600 K": [0.0099, 0.099, 0.97, 8.2], "900 K": [0.0066, 0.066, 0.65, 5.6]}, "c": {"300 K": [0.0028, 0.028, 0.26, 1.3], "600 K": [0.0012, 0.012, 0.11, 0.71], "900 K": [0.0006, 0.006, 0.058, 0.42]}}, "fermi_level_above_the_conduction_band_bottom_eV": {"300 K": [-0.13, -0.07, -0.01, 0.07], "600 K": [-0.34, -0.22, -0.1, 0.04], "900 K": [-0.57, -0.39, -0.21, -0.02]}, "conductivity_mass_in_electron_masses": {"300 K": [3.8, 3.8, 3.9, 5.4], "600 K": [6.4, 6.4, 6.6, 8.2], "900 K": [10, 10, 10, 12]}, "seebeck_mass_in_electron_masses": {"300 K": [3.4, 3.4, 3.4, 3.2], "600 K": [3.1, 3.1, 3.0, 2.7], "900 K": [2.6, 2.6, 2.6, 2.3]}, "highest_power_factor_over_relaxation_time_1e10_W_per_m_K2_s": {"300 K": 6.0, "600 K": 7.3, "900 K": 6.5}, "doping_at_that_power_factor_per_cm3": {"300 K": 3e+20, "600 K": 5e+20, "900 K": 7e+20}, "seebeck_coefficient_at_that_power_factor_microvolt_per_K": {"300 K": -168, "600 K": -191, "900 K": -198}, "gap_of_these_bands_eV": 2.51}, "ground_state": {"method": "r²SCAN", "program": "dft", "energy_above_hull_meV_per_atom": 0, "magnetic_order": "none"}, "notes_on_the_results": {"notes": ["The bands have a gap of 2.51 eV, against a gap of 2.52 eV without spin–orbit coupling.", "Within 0.3 eV of their bottom, the conduction bands have minima at Γ (one valley).", "The sums count the calculated bands' states within 1.2 eV of the band edges, with BoltzTraP2's limit on the Fermi function's argument (fd._FD_XMAX) set to 60. For the second set, our script finds the mean squared velocity at each energy in bins of 0.005 meV, on up to eight randomly shifted k-meshes.", "BoltzTraP2 interpolated the bands from 133 k-points that symmetry leaves distinct, and misses further points near the edges by about 1 meV. The crystal's lattice planes lie up to 10.5 Å apart, so each k-point near a band edge was put on a line of 12 across the zone, at right angles to those planes. As a check, the sums were repeated with lines of half as many, and with a Fourier series that is smoother from one line to the next, each time with other random shifts. That changes the given tables of Seebeck coefficients and conductivities by 5% or less, with a coefficient's size taken as at least 86 μV/K and at most 500. Any that it changes by over 5%, or doesn't give, is null, as is an axis's coefficient wherever its conductivity is. So is any mass or power factor that rests on one, or itself changes by over 10%, or whose best doping isn't settled."]}, "run_times": {"this_property": ["r²SCAN+SOC single point with band energies, 2 runs (24 atoms, 45 k-points): 19 s (bands at 26 k-points) and 40 s (bands at 51 k-points) on 16 vCPUs (AMD EPYC).", "r²SCAN+SOC single point with band energies (24 atoms, 45 k-points, bands at 90 k-points): 2.5 min on 16 vCPUs (Intel Xeon).", "BoltzTraP2, band interpolation and Boltzmann transport, 3 runs (24 atoms, 26 bands): from 21 s (72 irreducible k-points) to 24 s (133 irreducible k-points) on 4 vCPUs (AMD EPYC), summing to 67 s.", "BoltzTraP2, band interpolation and search for valleys (24 atoms, 26 bands, 49 irreducible k-points): 2 s on 4 vCPUs (Intel Xeon).", "Together these used 60 vCPU-minutes."]}}